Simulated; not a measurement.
{"material": "amorphous Sn₃₉Ga₃₇In₂₄ oxide", "nominal_atomic_percent": {"Ga": 13.73, "In": 8.91, "O": 62.89, "Sn": 14.47}, "how_its_cells_were_made": "The learned potential PET-MAD-S 1.6 cooled 6 melts of about 98 atoms (starting temperature 3200 to 4300 K) at 71 to 94 K/ps, with its pressure corrected to DFT's, to 45% of their starting temperature, and then to 300 K in a few ps. VASP, in r²SCAN+rVV10 without spin, then relaxed each glass's atoms and volume at 0 K. Springs kept the hot anions from pairing. So fast a quench leaves more disorder than a real glass has, and the composition may really crystallise or unmix.", "cell": "Number 3 of 6. One cell's values scatter about the glass's.", "atoms_in_the_cell": {"Ga": 13, "In": 9, "O": 61, "Sn": 14}, "structure": {"method": "A learned potential's quench, last relaxed in r²SCAN+rVV10 by our DFT code.", "cubic_cell_side_angstrom": 10.693, "positions_angstrom": {"Ga": [[1.42, 8.96, 2.03], [3.97, 5.09, 10.49], [9.49, 8.96, 8.24], [1.3, 9.66, 9.41], [3.86, 8.43, 0.47], [6.62, 9.27, 3.87], [1.37, 5.61, 7.97], [0.48, 5.13, 5.18], [10.13, 9.88, 3.98], [6.36, 4.92, 7.55], [0.59, 6.49, 0.37], [3.57, 10.35, 7.29], [8.68, 0.72, 6.45]], "In": [[5.91, 1.73, 5.38], [8.98, 6.14, 9.31], [4.8, 2.27, 8.66], [8.57, 0.95, 9.46], [7.01, 3.63, 10.5], [2.95, 0.31, 4.18], [6.55, 7.21, 1.1], [5.68, 4.6, 2.76], [3.34, 3.42, 6.0]], "O": [[6.99, 5.16, 1.2], [2.46, 7.21, 7.2], [2.92, 5.58, 9.07], [1.65, 10.12, 0.6], [3.72, 0.43, 2.21], [6.77, 1.91, 9.27], [10.69, 7.96, 1.39], [3.06, 8.16, 2.08], [5.24, 4.22, 9.47], [1.94, 7.08, 4.43], [4.82, 0.91, 7.03], [7.77, 4.66, 8.8], [1.48, 1.41, 2.96], [0.47, 9.14, 7.64], [6.63, 0.31, 2.99], [9.43, 5.57, 4.24], [0.88, 1.63, 10.04], [1.07, 4.1, 3.72], [4.78, 9.03, 4.26], [4.06, 2.08, 4.52], [7.78, 0.03, 0.51], [0.29, 6.78, 9.23], [9.95, 8.5, 5.16], [6.48, 2.31, 1.44], [9.22, 2.61, 3.32], [9.98, 5.16, 0.41], [5.43, 9.3, 0.68], [7.08, 7.84, 5.2], [8.14, 7.7, 10.47], [10.02, 9.69, 9.89], [4.84, 9.06, 7.89], [10.19, 3.51, 5.7], [2.16, 5.92, 1.05], [1.23, 9.59, 3.7], [7.66, 5.24, 6.18], [5.33, 3.61, 6.77], [7.77, 2.24, 6.12], [2.24, 0.23, 8.42], [4.76, 6.87, 10.49], [3.76, 5.12, 3.91], [0.41, 3.95, 8.64], [1.88, 4.77, 6.35], [1.66, 3.25, 1.08], [2.66, 9.71, 5.83], [10.67, 6.44, 6.5], [6.64, 3.41, 4.05], [1.64, 1.82, 5.87], [5.69, 6.69, 7.56], [8.38, 7.6, 7.62], [4.1, 1.33, 10.54], [6.97, 10.35, 5.54], [2.77, 8.45, 9.69], [9.92, 0.6, 5.08], [9.91, 1.28, 7.86], [9.61, 10.52, 2.34], [5.45, 6.73, 2.8], [7.72, 8.44, 2.48], [8.06, 10.14, 7.82], [2.91, 2.87, 8.04], [9.02, 2.45, 0.33], [4.14, 4.12, 1.38]], "Sn": [[3.83, 7.31, 3.79], [2.47, 4.54, 2.44], [8.79, 6.85, 5.64], [8.21, 1.41, 2.09], [8.97, 9.1, 0.98], [1.24, 8.21, 5.96], [8.36, 3.82, 4.92], [5.46, 0.54, 1.21], [0.32, 2.23, 4.35], [3.97, 7.23, 8.45], [1.14, 1.99, 7.92], [6.6, 8.79, 6.93], [0.05, 3.41, 10.56], [2.32, 1.31, 0.94]]}}, "density": {"method": "The volume that VASP's r²SCAN+rVV10 gave after the learned potential's quench.", "known_error": "It was 4% from the measured density (root mean square) in 45 oxide glasses and dense films.", "g_per_cm3": 6.22}, "thermal_conductivity": {"method": "Calculated by the harmonic theory of Allen and Feldman, in r²SCAN+rVV10 without spin, by our plane-wave PAW DFT code. That relaxed the cell's atoms again at its volume, to 0.003 eV/Å, and found its force constants by perturbation theory, at 500 eV and Γ. They were interpolated to 4×4×4 wavevectors, with the long-ranged forces of the Born charges. A mode's diffusivity sums its couplings to the others by the heat flux, and we gave that sum's delta function a Gaussian's standard deviation of 1.1 meV, which is four spacings of the lower half of the modes. The modes have Bose–Einstein statistics, and the structure is frozen at every temperature. Anharmonicity, the long free paths of sound waves, any electrons' heat and a film's interfaces are left out.", "known_error": "It usually reads low, and it failed its check on films. For about 55 bulk oxide glasses at room temperature, it gave a median 0.8 of the measured value, and 0.65 to 1.1 for eight in ten. About a quarter of those were measured as diffusivities, which we multiplied by our own heat capacities. For 19 oxide and nitride films the median was 0.8 too, but that range was 0.5 to 1.6, and it predicted the changes between one laboratory's films no better than assuming none. In–Zn and In–Ga–Zn oxides read 0.45 to 0.75, and no oxide of Hf or Zr could be checked. Other temperatures are nearly unchecked, and the cold values can be much lower still, as Si₃N₄'s was at 100 K.", "at_300_k_w_per_m_k": 0.797, "along_x_y_and_z_at_300_k_w_per_m_k": [0.797, 0.832, 0.763], "by_temperature_w_per_m_k": {"100 K": 0.436, "150 K": 0.58, "200 K": 0.679, "250 K": 0.748, "300 K": 0.797, "400 K": 0.857, "500 K": 0.891, "600 K": 0.91}}, "dielectric_response": {"method": "Perturbation theory in r²SCAN+rVV10 by our DFT code, on a shifted 2×2×2 mesh, with the ions' part from the harmonic modes at Γ. One soft mode can dominate that part in a cell.", "known_error": "These weren't themselves checked against measurements. In 356 oxide cells both constants were a median 2% above those of a method in VASP, whose static constant erred by about 25% against measured oxides. That one was 1.6 to 1.8 times too high for five of nine films with much La or Zr, and only 0.4 to 0.6 of the four highest measured constants, those of Nb₂O₅, SrTa₂O₆, LaLuO₃ and a bismuth borate.", "electronic_dielectric_constant": 4.13, "static_dielectric_constant": 14.4, "mean_born_charges_e": {"Ga": 3.03, "In": 3.3, "O": -2.06, "Sn": 4.03}}, "run_times": ["r²SCAN+rVV10 relaxation, perturbation theory with a field and Allen–Feldman sums in our DFT code (97 atoms): 602 s on 16 vCPUs (AMD EPYC)."]}